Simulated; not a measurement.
{"formula": "CrPdP", "space_group": "P-62m", "property": "surface energy and work function", "of": {"face": "(0 0 0 1)", "terminations": ["Cr3P, with Pd3P2 at 1.80 Å beneath it as cut", "Pd3P2, with Cr3P at 1.79 Å beneath it as cut"]}, "method": {"name": "r²SCAN on a slab", "program": "dft", "known_error": "In our r²SCAN tests on four faces of Fe and Ni, work functions were 0.25 to 1.0 eV too low, and Fe's mean surface energy matched measurement; other magnets' are untested."}, "notes": ["The slab was started in the crystal's magnetic order, and no other was tried at the face.", "The surface stress is rough: in our test on one face of a metal, it went from 0.8 to 1.9 N/m with the mesh and the thickness.", "The moments are sizes, for each element's outermost atoms, however deep those lie. Each is within a sphere whose radius is about 0.4 of its atom's shortest bond, so a change in that bond at the face changes the value by that alone.", "The cut breaks 25.3 Cr–Pd (2.81 to 2.87 Å), 16.9 Cr–P (2.66 Å) and 8.4 Pd–P (2.48 Å) bonds per nm², for the two new faces together.", "The slab's two sides differ, so its energy and stress are their means, and any pair of numbers is in the order of the terminations.", "The slab is bare and stoichiometric. A learned potential (PET-OMat) chose its cut and starting positions, from which r²SCAN relaxed it, with its middle held. A reconstruction may have been missed, and no other thickness was tried.", "The remaining notes are on the crystal's structure and ground state.", "r²SCAN can give a metal moments that are too large, or that the real one lacks, and can choose the wrong order.", "r²SCAN's large moments on Cr made several metals' volumes over 5% too large in our tests."], "values": {"mean_surface_energy_J_per_m2": 1.42, "work_function_eV": [3.97, 4.93], "mean_tensile_surface_stress_averaged_over_directions_N_per_m": 1.1, "outer_atoms_move_out_from_slab_middle_A": [{"Cr": -0.13, "P": 0.21}, {"Pd": -0.1, "P": -0.15}], "moment_within_spheres_of_topmost_atoms_μB": [{"Cr": 3.48}, {"Cr": 3.1}], "their_moment_within_spheres_in_the_crystal_μB": [{"Cr": 3.23}, {"Cr": 3.23}]}, "structure": {"cell": {"a": 6.41, "c": 3.589}, "sites": [["Cr", "3f", 0.3949, 0, 0], ["Pd", "3g", 0.7326, 0, 0.5], ["P", "1a", 0, 0, 0], ["P", "2d", "1/3", "2/3", 0.5]], "relaxed_in": "r²SCAN", "starting_structure": "a calculated one from the Materials Project", "slab": {"atoms": 27, "thickness_A": 10.8, "surface_cell": {"a": 6.41, "b": 6.41, "gamma": 120.0}}}, "ground_state": {"method": "r²SCAN", "program": "dft", "energy_above_hull_meV_per_atom": 0, "magnetic_order": "ferromagnetic"}, "run_times": {"this_property": ["The learned potential PET-OMat, first guess at the structure, which DFT may not use (9 atoms): 12 s on 4 vCPUs (Intel Xeon).", "The learned potential PET-OMat, screening and relaxations of candidate slabs, 3 runs (at most 96 atoms): from 26 s (1 face) to 2.8 min (12 faces) on 16 vCPUs, summing to 4.4 min.", "r²SCAN relaxation in a fixed cell, 3 runs (spin-polarised, cell with vacuum): from 36 s (18 atoms, 66 k-points, 6 steps) to 2.8 min (45 atoms, 25 k-points, 5 steps) on 16 vCPUs, summing to 5.0 min.", "r²SCAN single point, 6 runs (spin-polarised): from 19 s (9 atoms, 1,539 k-points) to 5.9 min (45 atoms, 64 k-points, cell with vacuum) on 16 vCPUs, summing to 11 min.", "Together these used 5.4 vCPU-hours.", "These runs were for 3 cuts of its faces together."]}}